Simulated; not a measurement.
{"material": "amorphous Zr₀.₆Si₀.₄O₁.₇₁N₀.₁₉ on GaN", "family": "amorphous insulators on GaN and silicon carbide", "design": {"channel": "GaN", "host": "Zr", "guest": "Si", "share": 0.4, "nitrogen": 0.1}, "what": "one cell of amorphous Zr₀.₆Si₀.₄O₁.₇₁N₀.₁₉", "formula": "Zr21N6O61Si14", "method": "Quenched from the melt with the learned potential PET-MAD, which also gave the vibrations, and relaxed with its cell in r²SCAN (our DFT code). The gap with vibrations is from one snapshot, so its difference from the gap at rest is noisy. A gap is at Γ. It passes over one filled level for every 20 anions, and up to as many empty ones that are spread over fewer than ten atoms. The optical permittivity is from r²SCAN in VASP.", "check_against_measurements": {"summary": "Barriers for holes were compared with 18 photoemission values from three groups, mostly of simple oxides on GaN. A change of insulator within one group's values was 0.63 eV off, against 1.03 eV for predicting no change, but among the metal oxides alone it was hardly better than predicting no change. Barriers for electrons failed the same check (1.6 eV off, no better than no change), and oxynitrides, the interface's own dipole and the other properties are unchecked.", "properties": {"barrier for holes": {"bar": "missed, with an error in a change of 0.63 eV, where 0.5 was allowed and predicting no change gives 1.03", "least_change_taken_as_resolved": "0.65 eV"}}, "failed": {"barrier for electrons": "an error in a change of 1.63 eV, against a bar of 0.50 and 1.60 for predicting no change"}}, "known_limit": "Against 12 measured cases on GaN and SiC, ten of this method's conduction edges were within about 0.8 eV, as often high as low. MgO's was about 3 eV too low, and that of an oxide of Al and Ti 1.5 eV too high. So a change in the barrier for electrons between insulators was no better than predicting none.", "caveats": ["By our own rule, a cell is partly crystallised if its cations' strongest Bragg peak is over half a perfect crystal's. Glassy ones have 0.15 to 0.4 of it, and some lie between.", "The hybrid's gaps of these glasses can miss those of real films by about 2 eV either way. Silica's is 9.9 eV against a measured 8.9 (Afanas'ev and Stesmans, 2000), and MgO's barriers on GaN are 2.3 eV for holes and 0.1 for electrons, against a measured 1.2 and 2.8 (Supardan and colleagues, 2019)."], "quench_ps": 14.1, "partly_crystallised": false, "density_g_cm3": 3.869, "optical_permittivity_zz": 3.525, "gap_ev": {"r2scan": 4.238, "hse06": 5.0, "dielectric_dependent_pbe0": 6.08, "dielectric_dependent_pbe0_with_vibrations": 5.91}, "cations": {"Si": {"anions_around": 4.0, "median_bond_angstrom": 1.644}, "Zr": {"anions_around": 5.905, "median_bond_angstrom": 2.118}}, "largest_force_left_ev_angstrom": 0.042, "structure_from_learned_potential": {"lattice_angstrom": [[11.351, 0.0, 0.0], [0.0, 11.351, 0.0], [0.0, 0.0, 11.351]], "sites_fractional": [["O", 0.1781, 0.4852, 0.6202], ["O", 0.9591, 0.4627, 0.5205], ["O", 0.1523, 0.1344, 0.3766], ["O", 0.5118, 0.4077, 0.8417], ["Zr", 0.8317, 0.5031, 0.6519], ["Zr", 0.4542, 0.7273, 0.5778], ["N", 0.3832, 0.6159, 0.7226], ["Zr", 0.9388, 0.6183, 0.9264], ["O", 0.3113, 0.7811, 0.4641], ["O", 0.9334, 0.3866, 0.2568], ["Si", 0.3595, 0.9136, 0.4238], ["O", 0.6864, 0.4189, 0.7079], ["Zr", 0.824, 0.3664, 0.3948], ["O", 0.0874, 0.8562, 0.3125], ["O", 0.0994, 0.0967, 0.1257], ["Si", 0.9554, 0.3261, 0.9005], ["Si", 0.9384, 0.8794, 0.9869], ["Zr", 0.4003, 0.0109, 0.7978], ["O", 0.85, 0.2351, 0.9565], ["Zr", 0.2493, 0.7563, 0.2696], ["O", 0.0846, 0.283, 0.581], ["Zr", 0.6782, 0.346, 0.8734], ["O", 0.5023, 0.8813, 0.4416], ["Si", 0.5874, 0.4804, 0.1029], ["O", 0.5, 0.3642, 0.1012], ["O", 0.5351, 0.7364, 0.885], ["O", 0.9013, 0.064, 0.3564], ["O", 0.9494, 0.6201, 0.1082], ["N", 0.6083, 0.5365, 0.2446], ["N", 0.7906, 0.1186, 0.7619], ["Zr", 0.5202, 0.482, 0.6846], ["N", 0.9016, 0.3675, 0.7687], ["O", 0.2334, 0.9461, 0.9046], ["Si", 0.5208, 0.6529, 0.202], ["N", 0.4082, 0.8492, 0.7215], ["O", 0.2968, 0.1754, 0.9497], ["O", 0.8448, 0.2503, 0.5181], ["O", 0.8416, 0.7856, 0.9308], ["O", 0.0423, 0.0719, 0.6429], ["N", 0.959, 0.0127, 0.9269], ["Zr", 0.333, 0.3232, 0.0305], ["Zr", 0.262, 0.2897, 0.3249], ["Si", 0.6964, 0.0325, 0.682], ["Si", 0.0966, 0.4167, 0.5257], ["O", 0.1439, 0.4134, 0.3894], ["O", 0.059, 0.7951, 0.9531], ["O", 0.7329, 0.0258, 0.9788], ["Zr", 0.968, 0.7377, 0.2417], ["O", 0.0637, 0.6061, 0.8128], ["Zr", 0.1342, 0.0974, 0.9579], ["Zr", 0.2224, 0.5407, 0.781], ["O", 0.555, 0.0761, 0.6841], ["O", 0.985, 0.4344, 0.9921], ["O", 0.6661, 0.314, 0.3256], ["O", 0.518, 0.343, 0.5683], ["O", 0.6967, 0.4503, 0.0167], ["O", 0.5796, 0.7816, 0.2337], ["O", 0.7275, 0.4812, 0.4888], ["Zr", 0.5608, 0.4555, 0.4014], ["Si", 0.6004, 0.0791, 0.9972], ["O", 0.2823, 0.7195, 0.894], ["O", 0.5051, 0.1313, 0.3991], ["O", 0.5814, 0.0994, 0.135], ["Si", 0.814, 0.7335, 0.4785], ["O", 0.5974, 0.2026, 0.9255], ["O", 0.6063, 0.653, 0.6745], ["O", 0.4717, 0.5682, 0.5064], ["O", 0.2309, 0.804, 0.1014], ["Si", 0.8353, 0.0941, 0.9043], ["Zr", 0.928, 0.2078, 0.6608], ["O", 0.699, 0.8957, 0.7236], ["O", 0.866, 0.6674, 0.3627], ["O", 0.4256, 0.3635, 0.3342], ["O", 0.3204, 0.1349, 0.6964], ["O", 0.5039, 0.995, 0.9358], ["O", 0.3027, 0.2557, 0.4981], ["Zr", 0.4555, 0.1796, 0.556], ["O", 0.2627, 0.4345, 0.9094], ["O", 0.8415, 0.6791, 0.6046], ["Zr", 0.0559, 0.0281, 0.2779], ["O", 0.7027, 0.9496, 0.3348], ["Zr", 0.6905, 0.7429, 0.8041], ["O", 0.2019, 0.3776, 0.1526], ["O", 0.8007, 0.5929, 0.82], ["O", 0.9324, 0.8785, 0.1317], ["O", 0.8707, 0.8656, 0.4675], ["O", 0.3207, 0.9232, 0.2898], ["Zr", 0.5229, 0.2168, 0.248], ["Si", 0.409, 0.7324, 0.8168], ["Zr", 0.0519, 0.4719, 0.1746], ["Si", 0.6139, 0.8425, 0.3573], ["O", 0.39, 0.656, 0.2561], ["Si", 0.2028, 0.8179, 0.9649], ["O", 0.3238, 0.0149, 0.5127], ["O", 0.1137, 0.6288, 0.2574], ["O", 0.5152, 0.6035, 0.0654], ["O", 0.6707, 0.7484, 0.4516], ["O", 0.741, 0.0411, 0.5441], ["Si", 0.8058, 0.9878, 0.4287], ["O", 0.0651, 0.2375, 0.8771], ["Zr", 0.1867, 0.1293, 0.5667], ["O", 0.3501, 0.2083, 0.1901]]}, "structure_after_r2scan": {"lattice_angstrom": [[11.284, -0.045, -0.018], [-0.045, 11.716, 0.246], [-0.018, 0.246, 10.943]], "sites_fractional": [["O", 0.1745, 0.4947, 0.6062], ["O", 0.9546, 0.4621, 0.5141], ["O", 0.1628, 0.1425, 0.3773], ["O", 0.4718, 0.398, 0.859], ["Zr", 0.8187, 0.5001, 0.6594], ["Zr", 0.4671, 0.72, 0.5659], ["N", 0.387, 0.6146, 0.7259], ["Zr", 0.9386, 0.6124, 0.9305], ["O", 0.31, 0.7842, 0.4692], ["O", 0.9319, 0.3855, 0.2582], ["Si", 0.3479, 0.9186, 0.4328], ["O", 0.6757, 0.4172, 0.7524], ["Zr", 0.827, 0.3596, 0.4015], ["O", 0.0802, 0.8427, 0.3138], ["O", 0.1197, 0.0613, 0.1057], ["Si", 0.9372, 0.3315, 0.9064], ["Si", 0.9399, 0.8768, 0.9806], ["Zr", 0.414, 0.9916, 0.7782], ["O", 0.821, 0.2411, 0.9504], ["Zr", 0.2424, 0.7551, 0.2795], ["O", 0.0937, 0.2882, 0.576], ["Zr", 0.6379, 0.345, 0.9175], ["O", 0.492, 0.8944, 0.4182], ["Si", 0.5873, 0.4944, 0.1113], ["O", 0.5224, 0.3668, 0.0941], ["O", 0.552, 0.7271, 0.883], ["O", 0.9267, 0.0433, 0.3423], ["O", 0.9626, 0.6154, 0.1143], ["N", 0.6083, 0.5487, 0.2528], ["N", 0.8002, 0.1149, 0.75], ["Zr", 0.5151, 0.4811, 0.6945], ["N", 0.9133, 0.3762, 0.759], ["O", 0.2489, 0.9492, 0.8875], ["Si", 0.5143, 0.6579, 0.2071], ["N", 0.4322, 0.8347, 0.7064], ["O", 0.2724, 0.1961, 0.9381], ["O", 0.8657, 0.2384, 0.5181], ["O", 0.8533, 0.7804, 0.9151], ["O", 0.086, 0.0992, 0.7092], ["N", 0.9462, 0.0145, 0.9317], ["Zr", 0.3337, 0.3308, 0.0052], ["Zr", 0.2653, 0.2902, 0.3146], ["Si", 0.7122, 0.0278, 0.6682], ["Si", 0.0931, 0.4201, 0.5177], ["O", 0.1427, 0.4146, 0.3763], ["O", 0.0721, 0.815, 0.9552], ["O", 0.7178, 0.0305, 0.9769], ["Zr", 0.9604, 0.7328, 0.2465], ["O", 0.0638, 0.6253, 0.8128], ["Zr", 0.1282, 0.0917, 0.9219], ["Zr", 0.2139, 0.5532, 0.7699], ["O", 0.5687, 0.0653, 0.674], ["O", 0.9708, 0.4336, 0.9962], ["O", 0.6659, 0.316, 0.3263], ["O", 0.5266, 0.344, 0.5805], ["O", 0.6977, 0.4758, 0.0212], ["O", 0.5755, 0.7853, 0.2211], ["O", 0.7229, 0.4655, 0.5026], ["Zr", 0.5592, 0.4495, 0.4057], ["Si", 0.5823, 0.0685, 0.0012], ["O", 0.2937, 0.7297, 0.895], ["O", 0.5012, 0.1363, 0.3996], ["O", 0.5682, 0.0869, 0.1447], ["Si", 0.7995, 0.7339, 0.4784], ["O", 0.5637, 0.1913, 0.9291], ["O", 0.6114, 0.6364, 0.6719], ["O", 0.4695, 0.5566, 0.5118], ["O", 0.2496, 0.8109, 0.1055], ["Si", 0.8246, 0.0958, 0.9038], ["Zr", 0.9458, 0.2189, 0.6786], ["O", 0.7135, 0.8937, 0.7128], ["O", 0.8436, 0.664, 0.3636], ["O", 0.4293, 0.3626, 0.328], ["O", 0.3447, 0.1392, 0.7011], ["O", 0.4946, 0.9792, 0.9369], ["O", 0.3128, 0.259, 0.5009], ["Zr", 0.4698, 0.1873, 0.5638], ["O", 0.2371, 0.4423, 0.9008], ["O", 0.8279, 0.6789, 0.6106], ["Zr", 0.0956, 0.0162, 0.2742], ["O", 0.7092, 0.9468, 0.3176], ["Zr", 0.7052, 0.7384, 0.7903], ["O", 0.2067, 0.3829, 0.1473], ["O", 0.8021, 0.5883, 0.823], ["O", 0.9144, 0.8561, 0.1265], ["O", 0.867, 0.8565, 0.4632], ["O", 0.2797, 0.9416, 0.3054], ["Zr", 0.5274, 0.2192, 0.2433], ["Si", 0.4217, 0.7263, 0.8171], ["Zr", 0.062, 0.4731, 0.1911], ["Si", 0.6076, 0.853, 0.3425], ["O", 0.3912, 0.6633, 0.2786], ["Si", 0.2168, 0.8282, 0.9634], ["O", 0.3198, 0.0062, 0.5355], ["O", 0.1171, 0.6301, 0.2712], ["O", 0.4945, 0.6008, 0.0723], ["O", 0.6532, 0.7596, 0.454], ["O", 0.7521, 0.0383, 0.5242], ["Si", 0.818, 0.9804, 0.4114], ["O", 0.036, 0.2354, 0.8888], ["Zr", 0.201, 0.1404, 0.5735], ["O", 0.3552, 0.2187, 0.1774]]}, "run_times": ["r²SCAN and HSE06 on the channel's crystal in our DFT code (4 atoms): 11 s on 16 vCPUs (Intel Xeon).", "melt, quench and vibrations of the glass with PET-MAD, 6 runs (102 atoms): 2,587 to 2,703 s each on 4 vCPUs (AMD EPYC).", "r²SCAN relaxation of the glass in our DFT code, 6 runs (102 atoms): 166 to 780 s each on 16 vCPUs (AMD EPYC, Intel Xeon).", "levels of the glass in our DFT code, once with HSE06 and twice with dielectric-dependent PBE0, 6 runs (102 atoms): 200 to 334 s each on 16 vCPUs (AMD EPYC, Intel Xeon).", "melt and quench of the insulator on the channel with PET-MAD, 10 runs (293 atoms): 1,430 to 2,795 s each on 16 vCPUs (AMD EPYC, Intel Xeon).", "r²SCAN relaxation of the stack in our DFT code, 10 runs (383 atoms): 269 to 546 s each on 16 vCPUs (AMD EPYC, Intel Xeon)."]}